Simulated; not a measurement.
{"formula": "Pr2Pd2In", "space_group": "P4/mbm", "property": "electric field gradients and quadrupole couplings", "method": {"name": "r²SCAN", "program": "our DFT code", "known_error": "In our tests on 74 crystals, 83 quadrupole couplings of various elements lay typically 10% from the measured ones, and within 25% four times in five, though small ones can be far off."}, "notes": ["The gradients are for atoms at rest. Vzz is the tensor's principal value of largest size. A coupling is the size of eQVzz/h, for the isotope's tabulated quadrupole moment Q (Stone, IAEA, INDC(NDS)-0833, 2021).", "Spin–orbit coupling is left out, which can move the gradients at and beside In. In our tests it moved some heavy elements' by next to nothing, and Bi's in Bi₂Se₃ by over half.", "The gradient at Pd is what is left of large parts that cancel. In our repeats of gradients over 0.3 × 10²¹ V/m² that passed our other checks, our DFT code's and VASP's sizes differed by over a quarter at 3 of 36 sites of Pd and 12 of 55 of Pt.", "In our tests on five metals of lanthanides with 4f in the core, each relaxed in both codes, our DFT code's and VASP's gradients at atoms other than the lanthanide and Pt differed by up to a quarter, and small ones and their asymmetries by more.", "Any hyperfine field from the 4f moments of Pr is left out.", "The remaining notes are on the crystal's structure and ground state.", "Pr is calculated as trivalent, with its 4f electrons held in the core, so their moment and levels are left out. Its PAW file is pslibrary's, regenerated with an added f projector that was set by agreement with VASP."], "caution": "Some of these results are doubtful; see the notes after them.", "values": {"sites": {"Pr": {"Vzz_1e21_V_per_m2": null}, "Pd": {"Vzz_1e21_V_per_m2": 11.5, "asymmetry": 0.45, "isotope": "105Pd", "quadrupole_coupling_size_MHz": 183, "highest_NQR_line_MHz": 52.9}, "In": {"Vzz_1e21_V_per_m2": 6.67, "asymmetry": 0.0, "Vzz_axis": "along c", "isotope": "115In", "quadrupole_coupling_size_MHz": 125, "highest_NQR_line_MHz": 20.8}}}, "structure": {"cell": {"a": 7.858, "c": 3.92}, "sites": [["Pr", "4g", 0.1766, 0.6766, 0], ["Pd", "4h", 0.3738, 0.8738, 0.5], ["In", "2b", 0, 0, 0.5]], "relaxed_in": "r²SCAN", "starting_structure": "a calculated one from the Materials Project"}, "ground_state": {"method": "r²SCAN", "program": "our DFT code", "energy_above_hull_meV_per_atom": 0, "magnetic_order_without_4f_moments": "none"}, "notes_on_the_results": {"notes": ["In 10²¹ V/m², Vzz comes out as +2.46 (asymmetry 0.57) at Pr. That isn't given as a value, since the 4f electrons are frozen as a round shell, which leaves out their own gradient.", "By Löwdin's projections, In's p orbital along the axis of Vzz holds 0.70 electrons, and the two across it 0.81 each on average. These counts move charge from anions to cations, so they compare only between sites with like neighbours, and to about 0.03 electron. In our tests an imbalance of under 0.2 electron followed the gradient poorly.", "At Pd, a coarser mesh of k-points may change the gradient by up to a quarter, or by 0.04 × 10²¹ V/m² where it is small."]}, "run_times": {"this_property": ["Our DFT code, r²SCAN single point with electric field gradients, 2 runs (10 atoms): 11 s (784 k-points) and 30 s (1,664 k-points) on 16 vCPUs (AMD EPYC).", "Our DFT code, r²SCAN single point (10 atoms, 400 k-points): 37 s on 4 vCPUs (AMD EPYC).", "Together these used 13 vCPU-minutes."]}}